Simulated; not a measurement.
{"formula": "Na2ScIrO6", "space_group": "I4/m", "property": "relaxed structure and formation energy", "method": {"name": "r²SCAN", "program": "Our DFT code, and our DFT code for spin–orbit coupling, in r²SCAN's locally collinear form", "known_error": "On oxides and halides in our tests, it missed measured formation enthalpies by 0.07 eV per atom and volumes by 1% on average. Its competing phases and elements may have used any of our builds. Put on one zero, their energies agreed within 0.13 meV per atom in nine of ten, but about one magnetic run in fifty ended in another state."}, "notes": ["A learned potential took the relaxation's first steps, and DFT finished it. No distortion of lower symmetry was looked for, except any that an order of spins or orbitals brings, so the crystal may be unstable against one.", "The values with spin–orbit coupling rest on a further run, with no atom moved and the spins started along c. All the others leave it out. In our tests on six compounds, our DFT code and VASP differed by 0.01 eV per atom on average in the coupling's effect on the formation energy.", "The hull is built from a list of measured and predicted phases of these elements, in the same method. Most of those were relaxed by a learned potential and then loosely by DFT, which in a few left the potential's cell as it was.", "In our tests the cohesive energies of 22 transition metals missed by 0.4 eV per atom on average, and a compound carries its elements' errors in proportion.", "The states at the Fermi level are averaged over about 0.1 eV.", "A label such as O1 counts that element's sites, in the structure's order.", "The formation energy is relative to bcc Na, hcp Sc (ferromagnetic in r²SCAN, unlike the real metal; the moments lower that metal by about 40 meV per Sc atom), fcc Ir and O₂ molecules.", "Our list of phases has no other structure of this formula, so none was compared.", "Without a U, r²SCAN can turn an insulating oxide or halide with moments into a metal.", "The magnetic orders were compared without spin–orbit coupling, which is strong on Ir, and can change which is lowest.", "r²SCAN can give a metal moments that are too large, or that the real one lacks, and can choose the wrong order."], "values": {"formation_energy_eV_per_atom": -1.827, "energy_above_hull_meV_per_atom": 31, "cohesive_energy_eV_per_atom": 4.86, "band_gap_eV": 0.0, "states_at_fermi_level_per_eV_per_atom": 0.43, "unenhanced_sommerfeld_coefficient_mJ_per_K2_per_mol_of_atoms": 1.02, "density_g_per_cm3": 5.41, "volume_Å3_per_atom": 11.63, "magnetic_order": "antiferromagnetic", "kind_of_order_is_decided_in_this_method": true, "net_moment_μB_per_formula_unit": 0.0, "formation_energy_with_spin_orbit_eV_per_atom": -1.839, "band_gap_with_spin_orbit_eV": 0.0, "states_at_fermi_level_with_spin_orbit_per_eV_per_atom": 0.39, "dimensions_of_bonding": 3, "is_polar": false, "nearest_neighbours_Å": {"Ir–O": 1.88, "Sc–O": 2.07, "Na–O": 2.45}, "neighbours": {"Na": "12 O (4 at 2.45, 4 at 2.71 and 4 at 3.10 Å) [distorted NaO₁₂ cuboctahedron]", "Sc": "6 O at 2.07 Å [ScO₆ octahedron]", "Ir": "6 O (4 at 1.88 and 2 at 1.89 Å) [IrO₆ octahedron]", "O1": "1 Ir at 1.89 Å, 1 Sc at 2.07 Å (Ir–O–Sc 180°) and 4 Na at 2.71 Å", "O2": "1 Ir at 1.88 Å, 1 Sc at 2.07 Å (Ir–O–Sc 152°) and 4 Na (2 at 2.45 and 2 at 3.10 Å)"}, "shortest_distances_of_other_pairs_Å": {"Na–Sc": 3.36, "Na–Ir": 3.36, "Na–Na": 3.83, "Sc–Ir": 3.83}, "lowest_mixture_of_other_formulas": [{"formula": "Na2IrO4", "space_group": "P-62m", "share_of_atoms": 0.7, "formation_energy_eV_per_atom": -1.275, "structure_is_from": "OQMD"}, {"formula": "Sc2O3", "space_group": "Ia-3", "share_of_atoms": 0.25, "formation_energy_eV_per_atom": -3.857, "structure_is_from": "the Materials Project"}, {"formula": "O2", "space_group": "C2/m", "share_of_atoms": 0.05, "formation_energy_eV_per_atom": -0.028, "structure_is_from": "the Materials Project"}], "energy_above_that_mixture_meV_per_atom": 31}, "structure": {"cell": {"a": 5.417, "c": 7.927}, "sites": [["Na", "4d", 0, 0.5, 0.25], ["Sc", "2a", 0, 0, 0], ["Ir", "2b", 0, 0, 0.5], ["O", "4e", 0, 0, 0.261], ["O", "8h", 0.2008, 0.3242, 0]], "relaxed_in": "r²SCAN", "before_relaxation": {"source": "a calculated one from the Open Quantum Materials Database", "space_group": "I4/m", "cell": {"a": 5.441, "c": 7.914}, "sites": [["Na", "4d", 0, 0.5, 0.25], ["Sc", "2a", 0, 0, 0], ["Ir", "2b", 0, 0, 0.5], ["O", "4e", 0, 0, 0.2595], ["O", "8h", 0.2008, 0.3205, 0]]}}, "notes_on_the_results": {"notes": ["Through its 12 O, Na shares faces with 6 Na, 4 Sc and 4 Ir, and corners with 12 Na. Through its 6 O, Sc shares faces with 8 Na, and corners with 6 Ir. Through its 6 O, Ir shares faces with 8 Na, and corners with 6 Sc.", "The run with the coupling was started afresh, and also from larger moments. The starts ended within 0.1 meV per atom of each other, and the first is given.", "With spin–orbit coupling, Ir's spin density can point many ways within each atom, and r²SCAN has no unique form for that. The run with it takes the locally collinear form, which follows the spin's direction at each point. The gap and Ir's spin can depend strongly on that choice, and on the code. The projected form, which is our DFT code's default and takes only the spin along one axis, tends to give narrower gaps, and the multicollinear form wider ones. None is known to be the most accurate. We haven't tested this form's energies or densities of states against another code."]}, "run_times": {"relaxation_and_ground_state": ["The learned potential PET-MAD, first guess at the structure, which DFT may not use (10 atoms): 13 s on 4 vCPUs (AMD EPYC).", "Our DFT code, r²SCAN single point, 8 runs (10 atoms): from 8 s (6×6×6 k-mesh, light settings) to 16 s (5×5×5 k-mesh, spin-polarised, light settings) on 4 vCPUs (Intel Xeon), summing to 92 s.", "Our DFT code, r²SCAN single point, 9 runs (spin-polarised): from 8 s (20 atoms, 100 k-points, light settings) to 69 s (40 atoms, 256 k-points) on 16 vCPUs (Intel Xeon), summing to 4.0 min.", "Our DFT code, r²SCAN relaxation, 4 runs (spin-polarised): from 14 s (20 atoms, 150 k-points, 6 steps) to 1.8 min (40 atoms, 256 k-points, 5 steps) on 16 vCPUs, summing to 3.0 min.", "Our DFT code, r²SCAN single point with band energies (40 atoms, 256 k-points, bands at 141 k-points, spin-polarised): 2.7 min on 16 vCPUs (Intel Xeon).", "Our DFT code, r²SCAN single point (40 atoms, 50 k-points, with the density of states on a finer mesh, spin-polarised): 1.8 min on 16 vCPUs (Intel Xeon).", "Our DFT code, r²SCAN+SOC single point, 2 runs (40 atoms, 50 k-points, with the density of states on a finer mesh): 8.4 min each on 16 vCPUs (Intel Xeon).", "Together these used 7.7 vCPU-hours."]}}